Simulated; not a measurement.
{"formula": "Rb2LiBaBr5", "space_group": "Cmc2_1", "property": "spin–orbit splittings at the band edges", "method": {"name": "r²SCAN with spin–orbit coupling", "program": "dft", "known_error": "In our tests on 11 semiconductors with no atom heavier than tellurium, r²SCAN's split-off energies were typically 5% under the measured ones (in Carrier and Wei, arXiv:cond-mat/0403409), while its gaps are usually too narrow, and its spin splittings have had only one test against measurement (Sakano et al., arXiv:1205.3005)."}, "notes": ["The bands, and so the gap, were made self-consistent with spin–orbit coupling, with no atom moved.", "Coordinates of k are in the reciprocal axes of the conventional cell.", "The remaining notes are on the crystal's structure and ground state.", "The gap of a halide in r²SCAN+rVV10 is typically 25 to 35% too narrow, by our tests."], "caution": "Some of these results are doubtful; see the notes after them.", "structure": {"cell": {"a": 4.684, "b": 19.211, "c": 13.905}, "sites": [["Rb", "4a", 0, 0.1021, 0], ["Rb", "4a", 0, 0.1297, 0.3443], ["Li", "4a", 0, 0.4644, 0.2726], ["Ba", "4a", 0, 0.1882, 0.6505], ["Br", "4a", 0, 0.0238, 0.6945], ["Br", "4a", 0, 0.2859, 0.9978], ["Br", "4a", 0, 0.3271, 0.3095], ["Br", "4a", 0, 0.3504, 0.6713], ["Br", "4a", 0, 0.4833, 0.9328]], "relaxed_in": "r²SCAN+rVV10", "starting_structure": "a calculated one from the Alexandria database"}, "values": {"r²SCAN_gap_without_the_coupling_eV": 4.76, "r²SCAN_gap_with_the_coupling_eV": 4.64, "valence_top_at": "Γ", "conduction_bottom_at": "zone-boundary point k = (0, 1, 0)", "valence_spin_splitting_meV": 0, "valence_spin_splitting_coefficient_α_eV_Å": 0.1, "conduction_spin_splitting_meV": 0, "conduction_spin_splitting_coefficient_α_eV_Å": "under 0.05"}, "ground_state": {"method": "r²SCAN+rVV10", "program": "dft", "energy_above_hull_meV_per_atom": 40, "magnetic_order": "none"}, "notes_on_the_results": {"notes": ["Without the coupling, the valence edge at Γ has three levels within 53 meV. With it, the second pair of levels there lies 23 meV lower than the first, and the third 123 meV lower. The closest fit to one threefold level has a split-off energy of 104 meV. That doesn't count as a value, since without the coupling another level lies only 61 meV beyond them, and may be among those pairs.", "Without the coupling, the conduction edge isn't a threefold level that lies clear of the other bands, so it gets no split-off energy.", "Spins at the valence edge: the band's two branches lie within 1 meV of each other. Near Γ they part by 2αk, with a linear coefficient α of 0.10 eV Å along [0 1 0], under 0.05 along [1 0 0], and next to nothing at right angles to both. The spins keep mostly to one axis, along [1 0 0]. Their component along it makes up 98% of their squared length, with each direction of k weighted by its splitting squared. But the spin–orbit field that splits the branches keeps less to one axis than the spins do, since they follow it more fully along some axes than along others. The field's share, which is the largest α² over the sum of α² along α's three principal axes, is 89%, and counts as the overall share. Rashba's pattern makes up 38% of the spins' squared length, with the same weights.", "Spins at the conduction edge: the band's two branches lie within 1 meV of each other. Near the zone-boundary point k = (0, 1, 0) they have no splitting that is linear in k, or one with a coefficient under 0.05 eV Å."]}, "run_times": {"this_property": ["r²SCAN single point, 2 runs (18 atoms): 28 s (20 k-points) and 46 s (80 k-points) on 4 vCPUs (Intel Xeon).", "r²SCAN single point with band energies (18 atoms, 20 k-points, bands at 54 k-points): 23 s on 16 vCPUs (Intel Xeon).", "r²SCAN single point with band energies (18 atoms, 20 k-points, bands at 10 k-points): 36 s on 4 vCPUs (Intel Xeon).", "r²SCAN+SOC single point with band energies (18 atoms, 20 k-points, with a search for the band edges over many further k-points): 2.7 min on 16 vCPUs (Intel Xeon).", "Together these used 56 vCPU-minutes."]}}